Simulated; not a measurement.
{"formula": "C14H16B2FeO4", "space_group": "C2/m", "property": "band gap under pressure", "method": {"name": "r²SCAN+rVV10, from cells of slightly less and more volume with the shape and atoms relaxed, at 0 K", "program": "dft", "known_error": "In our tests of r²SCAN on nine mostly stiff crystals without moments, the gap's dE/d ln V was on average 1.0 eV from the measured one and its dE/dP 7 meV per GPa, though a soft crystal's error per GPa can be many times that."}, "notes": ["Its molecules, chains or layers are only weakly bound to one another, so the modulus, and any slope per GPa, is rough.", "The remaining notes are on the crystal's structure and ground state.", "In a crystal of molecules, the gap in r²SCAN+rVV10 was typically 35 to 45% narrower than by G₀W₀ in our tests."], "caution": "Some of these results are doubtful; see the notes after them.", "structure": {"cell": {"a": 6.921, "b": 9.763, "c": 9.762, "beta": 104.93}, "sites": [["Fe", "2a", 0, 0, 0], ["H", "8j", 0.0448, 0.3774, 0.361], ["H", "8j", 0.1212, 0.2232, 0.1829], ["H", "8j", 0.1427, 0.3611, 0.9795], ["H", "8j", 0.2344, 0.3777, 0.5233], ["B", "4i", 0.0875, 0, 0.6999], ["C", "4i", 0.0727, 0, 0.2163], ["C", "8j", 0.1536, 0.1181, 0.1629], ["C", "8j", 0.1892, 0.4209, 0.4167], ["C", "8j", 0.2182, 0.4267, 0.9209], ["O", "8j", 0.1644, 0.1175, 0.6581]], "relaxed_in": "r²SCAN+rVV10", "starting_structure": "a measured one from the Crystallography Open Database"}, "values": {"gap_slope_with_pressure_meV_per_GPa": 25.7, "gap_slope_with_log_volume_eV": -0.37, "least_direct_gap_slope_with_log_volume_eV": -0.49, "hydrostatic_bulk_modulus_GPa": 14.3}, "ground_state": {"method": "r²SCAN+rVV10", "program": "dft", "energy_above_hull_meV_per_atom": 244, "band_gap_eV": 2.96, "magnetic_order": "none"}, "notes_on_the_results": {"notes": ["With 2% less and more volume (steps of 0.02 in ln V), and the shape and atoms relaxed, the pressure changes by +0.32 and −0.26 GPa, which is a bulk modulus of 14.3 GPa. Each 1% of volume changes a by 0.33%, b by 0.46% and c by 0.19%, and the angles too.", "The r²SCAN+rVV10 gap changes by +8 meV when squeezed and by −7 meV when stretched, so dE/d ln V is −0.37 eV and dE/dP is 25.7 meV per GPa.", "The least direct gap changes by +11 meV when squeezed and by −9 meV when stretched, so its dE/d ln V is −0.49 eV and its dE/dP is 34.3 meV per GPa.", "Its elastic constants didn't settle whether the structure is mechanically stable, and these results are for it with its symmetry kept.", "A slope of under 1 eV in the volume is within the method's error, so even its sign is unsure.", "The remaining notes are on the crystal's structure and ground state.", "Its volume ends 6% smaller than in the measured structure from which it began. The calculation leaves out thermal and zero-point expansion."]}, "run_times": {"this_property": ["r²SCAN+rVV10 relaxation in a fixed cell, 7 runs (37 atoms, 135 k-points): from 12 s (1 step) to 58 s (7 steps) on 16 vCPUs (Intel Xeon), summing to 4.1 min.", "r²SCAN+rVV10 single point with band energies, 3 runs (37 atoms, 30 k-points, bands at 59 k-points): 9 to 13 s each on 16 vCPUs (Intel Xeon), summing to 35 s.", "Together these used 75 vCPU-minutes."]}}